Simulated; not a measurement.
{"formula": "ZnRuO4", "space_group": "P2/c", "property": "orbital make-up of the electronic states", "method": {"name": "r²SCAN, with Löwdin's projections of the states", "program": "our DFT code", "known_error": "In our tests on 61 crystals, our DFT code and VASP agreed within 0.05 eV on a centre and 1 point on a share nine times in ten, but another choice of orbitals often changes a share by 10 to 60% of itself, and typically moves a centre by 0.1 eV, or by 0.3 for an early metal's d and 0.7 for a metal's p."}, "notes": ["Our DFT code projects the states on free atoms' orbitals, made orthogonal by Löwdin's method, and our own script averages over energy, so counts and shares are approximate.", "A shell's centre is the mean energy of the middle 80% of its filled states, over all its element's atoms, and its marks are the means around their 10% and 90% points. Its count includes its share of the bonds, so a formally empty shell has one too.", "What a shell has below the lowest energy that is counted, as in the 2s bands of N, O and F, is left out, so its count can be short.", "In our tests against measurement (in arXiv:1505.05245 and arXiv:2007.11150), r²SCAN put the d states of Zn and Cd 1.6 to 3.2 eV too high.", "Energies are from the valence-band top, and states are counted down to −12 eV, or −17 for Zn 3d. A shell may have gaps between its marks, so its centre is a mean and needn't be a level. Weight in a distant band can pull a mark far out, and the centre too.", "The shares of the highest filled and the lowest empty state are means over any states that are degenerate with them. Those within 0.3 eV can differ, since a flatter band nearby can outweigh that state.", "The rest of the states lies in shells that aren't named, such as most elements' outer s, or in no orbital, as between the atoms. Most metals' empty p shells aren't projected on, so their neighbours' counts and shares take in part of that weight.", "The remaining notes are on the crystal's structure and ground state.", "r²SCAN can choose the wrong magnetic order, or give one to a crystal that really has none."], "caution": "The crystal's structure or ground state is in some doubt; see the notes after the results.", "values": {"filled_shells": {"Zn 3d": {"electrons_per_atom": 9.9, "centre_eV": -5.33, "lower_mark_eV": -6.7, "upper_mark_eV": -3.3}, "Ru 4d": {"electrons_per_atom": 5.4, "centre_eV": -4.93, "lower_mark_eV": -7.4, "upper_mark_eV": -0.7}, "O 2p": {"electrons_per_atom": 4.9, "centre_eV": -3.82, "lower_mark_eV": -7.0, "upper_mark_eV": -1.3}}, "shares_within_0.3_eV_of_the_valence_band_top_percent": {"O 2p": 55, "Ru 4d": 39, "Zn 3d": 3, "the rest": 4}, "shares_within_0.3_eV_of_the_conduction_band_bottom_percent": {"O 2p": 54, "Ru 4d": 41, "Zn 3d": 2, "the rest": 4}, "shares_of_the_highest_filled_state_percent": {"O 2p": 58, "Ru 4d": 36, "Zn 3d": 4, "the rest": 3}, "shares_of_the_lowest_empty_state_percent": {"O 2p": 47, "Ru 4d": 45, "Zn 3d": 1, "the rest": 7}}, "structure": {"cell": {"a": 4.575, "b": 5.546, "c": 5.027, "beta": 92.31}, "sites": [["Zn", "2e", 0, 0.1709, 0.25], ["Ru", "2f", 0.5, 0.6625, 0.25], ["O", "4g", 0.2374, 0.1314, 0.6033], ["O", "4g", 0.2838, 0.3869, 0.0706]], "relaxed_in": "r²SCAN", "starting_structure": "a calculated one from the Open Quantum Materials Database"}, "ground_state": {"method": "r²SCAN", "program": "our DFT code", "energy_above_hull_meV_per_atom": 45, "magnetic_order": "antiferromagnetic"}, "notes_on_the_results": {"notes": ["The remaining notes are on the crystal's structure and ground state.", "In its magnetic order, a distortion strains the crystal by up to 0.2% and shifts atoms by up to 0.01 Å, which is averaged out in the structure that is given.", "Without a U, the gap in r²SCAN of a compound with moments on an open d shell can be several times too narrow.", "The ground state leaves out spin–orbit coupling, which is strong on Ru, and can change or remove the moments, and with them the order and any gap."]}, "run_times": {"this_property": ["Our DFT code, r²SCAN single point with density of states (24 atoms, 126 k-points, 720-point k-mesh for the density of states, spin-polarised): 2.3 min on 16 vCPUs (AMD EPYC)."]}}